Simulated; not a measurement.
{"formula": "C12H8IN3", "space_group": "P-1", "property": "spin–orbit splittings at the band edges", "method": {"name": "r²SCAN with spin–orbit coupling", "program": "dft", "known_error": "In our tests on 11 semiconductors with no atom heavier than tellurium, r²SCAN's split-off energies were typically 5% under the measured ones (in Carrier and Wei, arXiv:cond-mat/0403409), while its gaps are usually too narrow, and its spin splittings have had only one test against measurement (Sakano et al., arXiv:1205.3005)."}, "notes": ["The bands, and so the gap, were made self-consistent with spin–orbit coupling, with no atom moved.", "The crystal has an inversion, which with time reversal keeps every level twofold, so no band's spins are split.", "Coordinates of k are in the reciprocal axes of the conventional cell.", "The remaining notes are on the crystal's structure and ground state.", "r²SCAN makes azides too stable beside N₂. So an azide can seem stable though the real one would release energy by giving off N₂.", "In a crystal of molecules, the gap in r²SCAN+rVV10 was typically 35 to 45% narrower than by G₀W₀ in our tests."], "values": {"r²SCAN_gap_without_the_coupling_eV": 3.02, "r²SCAN_gap_with_the_coupling_eV": 3.01, "valence_top_at": "zone-boundary point k = (0, 0, 0.5)", "conduction_bottom_at": "zone-boundary point k = (0.5, −0.5, 0.5)", "valence_spin_splitting_meV": 0, "valence_spin_splitting_coefficient_α_eV_Å": 0, "conduction_spin_splitting_meV": 0, "conduction_spin_splitting_coefficient_α_eV_Å": 0}, "structure": {"cell": {"a": 7.362, "b": 8.702, "c": 9.807, "alpha": 113.2, "beta": 91.96, "gamma": 111.58}, "sites": [["C", "2i", 0.1634, 0.3512, 0.2681], ["C", "2i", 0.1775, 0.2686, 0.1182], ["C", "2i", 0.1868, 0.5333, 0.335], ["C", "2i", 0.2115, 0.1156, 0.7846], ["C", "2i", 0.2155, 0.3673, 0.0313], ["C", "2i", 0.227, 0.6356, 0.2519], ["C", "2i", 0.2308, 0.2945, 0.8728], ["C", "2i", 0.2301, 0.0614, 0.6347], ["C", "2i", 0.2408, 0.5505, 0.1028], ["C", "2i", 0.2703, 0.4131, 0.8036], ["C", "2i", 0.2674, 0.1829, 0.569], ["C", "2i", 0.2887, 0.362, 0.654], ["H", "2i", 0.1325, 0.2718, 0.3331], ["H", "2i", 0.1602, 0.1272, 0.0693], ["H", "2i", 0.1776, 0.5972, 0.4529], ["H", "2i", 0.1829, 0.0189, 0.8334], ["H", "2i", 0.2155, 0.9224, 0.5687], ["H", "2i", 0.2463, 0.7774, 0.3011], ["H", "2i", 0.2794, 0.1372, 0.451], ["H", "2i", 0.3208, 0.4598, 0.6062], ["N", "2i", 0.3097, 0.9827, 0.1926], ["N", "2i", 0.3697, 0.774, 0.7212], ["N", "2i", 0.4706, 0.1037, 0.2353], ["I", "2i", 0.2962, 0.6767, 0.9539]], "relaxed_in": "r²SCAN+rVV10", "starting_structure": "a measured one from the Crystallography Open Database"}, "ground_state": {"method": "r²SCAN+rVV10", "program": "dft", "energy_above_hull_meV_per_atom": 405, "magnetic_order": "none"}, "notes_on_the_results": {"notes": ["Without the coupling, neither edge is a threefold level that lies clear of the other bands, so no split-off energy is given."]}, "run_times": {"this_property": ["r²SCAN single point, 2 runs (48 atoms): 10 s (3×3×3 k-mesh) and 38 s (80 k-points) on 16 vCPUs (Intel Xeon).", "r²SCAN single point with band energies, 3 runs (48 atoms, 3×3×3 k-mesh): from 17 s (bands at 15 k-points) to 40 s (bands at 107 k-points) on 16 vCPUs (Intel Xeon), summing to 88 s.", "r²SCAN+SOC single point with band energies (48 atoms, 3×3×3 k-mesh, with a search for the band edges over many further k-points): 31 s on 16 vCPUs (Intel Xeon).", "Together these used 45 vCPU-minutes."]}}